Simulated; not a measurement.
{"formula": "Na4Ni3Sb2O10", "space_group": "C2/m", "property": "band gap", "method": {"name": "HSE06, without phonons or spin–orbit coupling, but for the values that name the coupling", "program": "dft", "known_error": "In our tests on 44 magnetic insulators of 3d metals, HSE06 missed the measured gap, mostly an edge of absorption, by 0.7 eV on average, and was usually too wide."}, "notes": ["Whether the gap is direct is judged in the zone of the magnetic cell, which is twice as large as the crystal's primitive cell and folds its bands.", "Excitations within a partly filled d shell can absorb light far below this gap.", "That is with the moments along c, and is only an estimate, since a magnet's band edges may be other states in the two methods.", "The remaining notes are on the crystal's structure and ground state.", "r²SCAN+U can choose the wrong magnetic order, or give one to a crystal that really has none."], "structure": {"cell": {"a": 5.265, "b": 15.297, "c": 5.646, "beta": 107.07}, "sites": [["Na", "4g", 0, 0.0941, 0], ["Na", "4g", 0, 0.3001, 0], ["Ni", "2c", 0, 0, 0.5], ["Ni", "4h", 0, 0.1998, 0.5], ["Sb", "4h", 0, 0.3969, 0.5], ["O", "4i", 0.2807, 0, 0.3052], ["O", "8j", 0.228, 0.3054, 0.7089], ["O", "8j", 0.2427, 0.1017, 0.6936]], "relaxed_in": "r²SCAN+U (U = 2.4 eV on Ni)", "starting_structure": "a calculated one from the Materials Project"}, "values": {"band_gap_eV": 3.77, "gap_type": "indirect, but nearly direct", "least_direct_gap_eV": 3.79, "band_gap_with_spin_orbit_eV": 3.77, "sizes_of_the_largest_moments_within_atomic_spheres_μB": {"Ni": 1.7}}, "ground_state": {"method": "r²SCAN+U", "program": "dft", "energy_above_hull_meV_per_atom": 18, "band_gap_eV": 2.77, "band_gap_with_spin_orbit_eV": 2.77, "magnetic_order": "antiferromagnetic"}, "notes_on_the_results": {"notes": ["Spin–orbit coupling doesn't change the gap in r²SCAN+U on this structure, and so is taken not to change HSE06's."]}, "run_times": {"this_property": ["HSE06 single point with band energies (38 atoms, 20 k-points, bands at 7 k-points, spin-polarised): 1.9 min on 32 vCPUs (Intel Xeon)."]}}